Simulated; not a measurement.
{"formula": "SrCoAs2O7", "space_group": "P2_1/c", "property": "a calculation that gave no result", "of": {"calculation": "magnetocrystalline anisotropy", "settings": {"functional": "r2SCAN", "self-consistent": false}}, "method": {"name": "magnetocrystalline anisotropy, for the crystal as relaxed in r²SCAN+U (U = 2.3 eV on Co)", "program": "dft"}, "notes": ["The remaining notes are on the crystal's structure and ground state.", "In our tests on oxides, the gap in r²SCAN with a U missed measured ones by 0.5 eV on average, and was about as often too wide as too narrow.", "r²SCAN+U can choose the wrong magnetic order, or give one to a crystal that really has none."], "caution": "The crystal's structure or ground state is in some doubt; see the notes after the results.", "structure": {"cell": {"a": 5.54, "b": 8.386, "c": 14.119, "beta": 112.02}, "sites": [["Sr", "4e", 0.0101, 0.1708, 0.22], ["Co", "4e", 0.276, 0.6424, 0.6073], ["As", "4e", 0.3388, 0.1961, 0.0144], ["As", "4e", 0.4183, 0.0241, 0.6636], ["O", "4e", 0.0977, 0.1746, 0.9003], ["O", "4e", 0.1757, 0.0472, 0.7041], ["O", "4e", 0.2724, 0.0996, 0.1068], ["O", "4e", 0.3068, 0.6182, 0.7646], ["O", "4e", 0.3175, 0.1001, 0.5388], ["O", "4e", 0.3544, 0.6558, 0.4746], ["O", "4e", 0.501, 0.6651, 0.1539]], "relaxed_in": "r²SCAN+U (U = 2.3 eV on Co)", "starting_structure": "a measured one from the Crystallography Open Database"}, "ground_state": {"method": "r²SCAN+U", "program": "dft", "energy_above_hull_meV_per_atom": 0, "magnetic_order": "antiferromagnetic", "kind_of_order_is_decided_in_this_method": false}, "notes_on_the_results": {"notes": ["The anisotropy is not settled, since the spins' response to spin–orbit coupling comes out unstable. An unstable response may be the method's fault, or the calculated collinear order may be no minimum.", "The remaining notes are on the crystal's structure and ground state.", "The magnetic order is undecided, since the lowest states are too close to rank with confidence.", "The gap depends on the order: in r²SCAN+U and on the same k-points, another state, with a net moment of 1.5 μB per formula unit, has a gap that is 0.07 eV narrower."]}, "run_times": {"this_calculation": ["r²SCAN single point with force-theorem magnetic anisotropy, stopped by an error, 3 runs (44 atoms, 16 k-points, spin-polarised): 4.7 to 6.6 min each on 16 vCPUs (AMD EPYC), summing to 16 min."]}}